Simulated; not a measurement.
{"formula": "MnInAlSe4", "space_group": "I-4", "property": "infrared spectrum", "method": {"name": "r²SCAN+rVV10, from the harmonic vibrations at Γ and the Born charges, with those charges from Berry phases, and with the electronic permittivity in HSE06", "program": "dft", "known_error": "In our tests of r²SCAN on 200 measured infrared and Raman lines of 41 crystals, half of the frequencies were within 1.6% and nine in ten within 7%, soft ones worst, but no intensity was compared with a measurement; none of those tests was on a magnet."}, "notes": ["In our tests HSE06's electronic permittivity was 5% below the measured one in MnO, and 7 to 25% below PBEsol+U's in four oxides.", "By symmetry, the optical modes are 3A, seen in Raman spectra alone; and 5B + 5E, seen in both Raman and infrared spectra.", "Only a few kinds of bond are examined in naming a mode's motion, so it may also stretch others.", "The magnetic order has less symmetry than the atoms, and the modes are averaged over its domains, so any splitting that it causes is left out.", "The lines are at their harmonic, transverse frequencies. Stability away from Γ wasn't calculated. Intensities are areas, averaged over directions and for a mole of the formula as it's written. A relative one has the largest as 100, and is null where symmetry forbids the line. Brackets give the direction of the field that is absorbed. Only the main shares of the kinetic energy are given.", "The remaining notes are on the crystal's structure and ground state.", "Without a U, the gap in r²SCAN+rVV10 of a compound with moments on an open d shell can be several times too narrow.", "r²SCAN+rVV10 can choose the wrong magnetic order, or give one to a crystal that really has none."], "structure": {"cell": {"a": 5.818, "c": 10.932}, "sites": [["Mn", "2a", 0, 0, 0], ["In", "2b", 0, 0, 0.5], ["Al", "2c", 0, 0.5, 0.25], ["Se", "8g", 0.2473, 0.2433, 0.1401]], "relaxed_in": "r²SCAN+rVV10", "starting_structure": "a calculated one, made by putting other elements into a structure from the Materials Project or the Crystallography Open Database and relaxing it with the learned potential PET-OMat"}, "values": {"infrared_active_lines": 10, "strongest_line_cm-1": 365, "its_intensity_km_per_mol": 526, "total_intensity_km_per_mol": 1625, "highest_polar_longitudinal_frequency_cm-1": 384, "lines": [{"frequency_cm-1": 69, "symmetry": "E (⊥ c)", "relative_intensity": 4, "raman_active": true, "kinetic_energy": "Se 70%, In 18%"}, {"frequency_cm-1": 77, "symmetry": "B (∥ c)", "relative_intensity": 2, "raman_active": true, "kinetic_energy": "Se 37%, In 36%, Mn 27%"}, {"frequency_cm-1": 98, "symmetry": "E (⊥ c)", "relative_intensity": 3, "raman_active": true, "kinetic_energy": "Se 53%, In 21%, Mn 18%"}, {"frequency_cm-1": 125, "symmetry": "B (∥ c)", "relative_intensity": 2, "raman_active": true, "kinetic_energy": "Se 86%"}, {"frequency_cm-1": 130, "symmetry": "A", "relative_intensity": null, "raman_active": true, "kinetic_energy": "Se 100%"}, {"frequency_cm-1": 175, "symmetry": "A", "relative_intensity": null, "raman_active": true, "kinetic_energy": "Se 100%"}, {"frequency_cm-1": 203, "symmetry": "A", "relative_intensity": null, "raman_active": true, "kinetic_energy": "Se 100%"}, {"frequency_cm-1": 203, "symmetry": "E (⊥ c)", "relative_intensity": 11, "raman_active": true, "kinetic_energy": "Se 46%, In 31%, Mn 23%"}, {"frequency_cm-1": 211, "symmetry": "B (∥ c)", "relative_intensity": 40, "raman_active": true, "kinetic_energy": "Se 44%, In 38%, Mn 18%"}, {"frequency_cm-1": 214, "symmetry": "E (⊥ c)", "relative_intensity": 79, "raman_active": true, "kinetic_energy": "Se 54%, Mn 38%", "motion": "stretches Mn–Se"}, {"frequency_cm-1": 233, "symmetry": "B (∥ c)", "relative_intensity": 6, "raman_active": true, "kinetic_energy": "Se 55%, Mn 43%", "motion": "stretches Mn–Se"}, {"frequency_cm-1": 316, "symmetry": "B (∥ c)", "relative_intensity": 62, "raman_active": true, "kinetic_energy": "Al 82%, Se 16%", "motion": "stretches Al–Se"}, {"frequency_cm-1": 365, "symmetry": "E (⊥ c)", "relative_intensity": 100, "raman_active": true, "kinetic_energy": "Al 84%, Se 16%", "motion": "stretches Al–Se"}]}, "ground_state": {"method": "r²SCAN+rVV10", "program": "dft", "energy_above_hull_meV_per_atom": 0, "magnetic_order": "antiferromagnetic"}, "notes_on_the_results": {"notes": ["The Born charges, as means over directions and each element's atoms, are 1.91 for Mn, 2.81 for In, 2.49 for Al and −1.80 for Se. A line's dipole needn't follow from the mean Born charges, since their principal values run from −2.30 to −0.94 for Se."]}, "run_times": {"this_property": ["r²SCAN+rVV10 finite-difference Γ-point phonons with their ground state (14 atoms, 60 k-points, spin-polarised): 18 min on 16 vCPUs (AMD EPYC).", "r²SCAN+rVV10 single point with Berry-phase polarisation, 43 runs (14 atoms, 75 k-points, spin-polarised): 21 to 41 s each on 16 vCPUs, summing to 22 min.", "HSE06 single point (14 atoms, 18 k-points, spin-polarised): 60 s on 16 vCPUs (AMD EPYC).", "HSE06 DFPT permittivity and Born charges with their ground state (14 atoms, 18 k-points, further k-points of its own for the field's response, spin-polarised): 19 min on 32 vCPUs (AMD EPYC).", "Together these used 21 vCPU-hours."]}}